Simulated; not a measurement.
{"property": "formation energy and charge levels of a defect in a 2D semiconductor or insulator", "host": "monolayer GeS (puckered)", "formula": "GeS", "defect": "the atoms of O₂ on a site of S", "symbol": "O₂_S", "series": ["Groups on a site of S, in monolayer GeS, with what is put in changing", "Monolayers with O₂ on the site of an anion, with the host changing"], "method": "Plane-wave PAW DFT in our DFT code, on a free-standing monolayer that repeats only in its plane, with no symmetry and no vibrations. r²SCAN+rVV10 made 99 rough relaxations in a cell of 48 sites at one k-point, from different sites, remade bonds, random moves and net spins, and from the lowest neutral shapes among 120 relaxations in a learned potential. The search had no starts from the learned potential PET-MAD. In 3,051 other cases its starts gave a neutral form over 0.1 eV (4% of a typical gap) below the other first starts' in 1.0%, and such a form of another defect in 2.4%. That test covered only neutral states. r²SCAN+rVV10 relaxed the lowest few at each charge in the main cell of 100 sites at Γ, and HSE06, which has no dispersion here, relaxed the lowest few of those, and each charge's shape at the next. r²SCAN+rVV10 also tried HSE06's lowest. rev-vdW-DF2 relaxed only r²SCAN+rVV10's lowest, or failing that HSE06's. Each of these three functionals has its own lattice, which is held. Forces were brought under 0.025 eV/Å. The charges from −2 to +2 were tried. The screened hybrid is a single point on HSE06's structure. It is r²SCAN with a share of exact exchange that follows the sheet's calculated screening, from 12% at short range to 100% at long range. Spin–orbit coupling is only in the values that name it, which are single points with any moment along the normal. Each listed charge's lowest state in the main cell was tested by our DFT code's search for lower electronic states. A charged cell is corrected to a lone defect by our own form of the dielectric-slab correction (after Komsa and others, Phys. Rev. X 4, 031044), with r²SCAN+rVV10's static polarisabilities and the far atoms' potentials.", "lab_check_and_known_error": "This kind missed its lab check for levels, sites and ionisation energies, and passed it for the type of doping. The levels were measured by tunnelling in Mo and W dichalcogenides on substrates, while these sheets are free, and are themselves uncertain by 0.1 to 0.35 eV. With spin–orbit shifts added, HSE06's one-electron levels missed 21 measured depths by 0.30 eV on average (14% of the gap, against a mark of 10%), mostly by being shallower, and ordered 87% of clearly different pairs rightly. Its charge transition levels missed 12 by 0.29 eV (15%), the screened hybrid's by 0.27 (14%), and both ordered only 55% rightly. HSE06 had the measured type of doping in 24 of 26 cases, and the site, shape or spin in 10 of 14, some of them measured on thicker crystals, and two hosts' ionisation energies missed by 3% on average. Before doubtful measurements were set aside those were 25 of 29, 10 of 15 and, for three hosts, 6%. No formation energy was checked against a measurement. In r²SCAN+rVV10, and mostly in Mo and W dichalcogenides, a cell about twice as large moved formation energies and levels by 0.02 eV on average (under 1% of the mean energy or gap), though a shallow carrier's can move by 0.2. In that functional VASP repeated 49 formation energies to 0.02 eV on average (0.7% of their mean size), and 99 levels to under 0.01 eV (0.3% of the gap). In 59 cases from across this kind, a search with three times the starts found an HSE06 state that was over 0.1 eV lower (4% of a typical gap) at 10 of 195 charges, by up to 0.85 eV, though at none in a Mo or W dichalcogenide.", "definitions": "A defect counts as named while its guests stay near their sites and no other atom leaves its own by most of a bond. Other defects of the same atoms, such as swaps, weren't searched in full. Charge transition levels are thermodynamic, between the lowest shapes and spins found at each charge, and include the weakly screened energy of charging a sheet in vacuum. Of the band gaps, only the screened hybrid's and G₀W₀'s have that energy too, so a level just beyond another method's edge (a negative depth) can be inside a free sheet's gap. The screened hybrid's depths can be a few tenths of an eV too large, as its gap is mostly wider than G₀W₀'s and lacks spin–orbit coupling. A substrate or a dielectric would narrow the gap, and make donors and acceptors shallower. A carrier spreads over the cell if its mean weight on the outer half of the atoms is over 60% of that on all. A charge that is only such a carrier isn't counted, and a method that doesn't hold a charge has no value for its levels. A defect that is positive at mid-gap acts as a donor, and one that is negative as an acceptor, while a neutral one may still be a deep trap. There two charges are given where a level lies within 0.1 eV, and a neutral defect's spread carrier counts as given up. The screening length is 2π times the in-plane polarisability. One-electron levels are Kohn–Sham eigenvalues above that method's valence band, aligned by the far atoms with no charge correction. They're among the ten bands on either side of the last filled one, less those that spread over the cell. Without spin or spin–orbit coupling each holds two electrons. HSE06's solid reservoirs have r²SCAN+rVV10's cells, which are scaled to its own minimum unless they hold layers, chains or molecules. In a limit that is rich in one of the host's elements, the monolayer sets the other's, and no further compound is considered. A method in which the monolayer is unstable against its elements has no such limits. Heights count from the bent sheet, and nearest atoms are in Å from the defect's middle, with z along the normal. Moments are Hirshfeld's. A small v is a vacancy.", "notes": ["In HSE06 and r²SCAN+rVV10 neutral O₂_S is metastable, since the same atoms are lower as another defect, which is described at the end. No barrier between them was calculated, and no other neutral value is of that form.", "O₂_S(+2) bends or strains the whole cell, so its energy depends on the cell's size.", "O₂_S(+2) fits the model of its charge poorly, so its correction is less sure.", "O₂_S(+1) bends or strains the whole cell, so its energy depends on the cell's size.", "O₂_S(0) is counted, in r²SCAN+rVV10 and the runs that start from it, with another shape. There: One Ge lies 0.87 Å inwards and 0.83 Å sideways from a site of Ge, with 2 O at 1.74 Å and 2 S at 2.25 Å. One O lies 1.21 Å inwards and 0.37 Å sideways from a site of S, with 2 Ge at 1.74 and 1.83 Å. From it, that site's other neighbours are 1 Ge at 3.45 Å. One O lies 0.40 Å beyond the sheet's outer plane of atoms, bridging two atoms, with 2 Ge at 1.74 and 1.84 Å. Those two sites are 2.41 Å apart. The sheet bends by 0.4 Å across the cell.", "In the screened hybrid the charge +1 is stable over less than 0.15 eV, which is within the method's error.", "In the screened hybrid the charge -1 is stable over less than 0.15 eV, which is within the method's error."], "host_values": {"lattice_constants_Å": {"HSE06": [3.543, 4.653], "r²SCAN+rVV10": [3.533, 4.606], "rev-vdW-DF2": [3.67, 4.376]}, "bonds_in_HSE06_Å": {"Ge–S": [2.4, 2.41]}, "band_gap_eV": {"HSE06": 2.46, "screened hybrid": 3.46, "r²SCAN+rVV10": 1.98, "rev-vdW-DF2": 1.65, "r²SCAN+rVV10 with spin–orbit coupling": 1.96, "G₀W₀ from r²SCAN, on HSE06's structure": 3.44}, "valence_band_from_the_vacuum_eV": {"HSE06": -5.59, "screened hybrid": -6.14, "r²SCAN+rVV10": -5.34, "rev-vdW-DF2": -5.16, "r²SCAN+rVV10 with spin–orbit coupling": -5.34}, "static_screening_length_in_r²SCAN+rVV10_Å": 34.8, "carriers_trapped_by_the_perfect_sheet": {"about": "In the same cells and methods, the sheet with no defect was searched for a pair of holes or of electrons that traps itself, from joined atoms and broken bonds, and in HSE06 for a single carrier, from a few distortions. A positive depth means that they are lower trapped than in the band, and a negative one that the state is metastable. No barrier to trapping was calculated, and none of this was checked against a measurement.", "states": [{"carriers": "an electron", "structure_in_HSE06": "No bond is made or broken. The sheet bends by 0.1 Å across the cell. The largest moment is 0.28 μB, on Ge.", "transition": "(0/-1)", "below_the_conduction_band_eV": {"HSE06": -0.33, "screened hybrid": 0.19}}, {"carriers": "two electrons", "structure_in_HSE06": "One S lies 0.87 Å outwards and 0.64 Å sideways from a site of S, with 2 Ge at 2.31 Å. From it, that site's other neighbours are 1 Ge at 3.06 Å. Of the host's atoms, these have drawn apart: Ge–S from 2.41 to 3.12 Å and Ge–S from 2.41 to 3.13 Å. The sheet bends by 0.4 Å across the cell.", "transition": "(0/-2)", "below_the_conduction_band_eV": {"HSE06": -0.29, "screened hybrid": 0.2, "r²SCAN+rVV10": -0.5}}, {"carriers": "a hole", "structure_in_HSE06": "No bond is made or broken. The sheet bends by 0.2 Å across the cell. The largest moment is 0.40 μB, on Ge.", "transition": "(+1/0)", "above_the_valence_band_eV": {"HSE06": -0.45, "screened hybrid": 0.01}}, {"carriers": "two holes", "structure_in_HSE06": "One S lies 0.40 Å outwards and 1.13 Å sideways from a site of S, with 3 Ge at 2.27, 2.50 and 2.58 Å. From it, that site's other neighbours are 1 Ge at 4.03 Å. The sheet bends by 0.5 Å across the cell.", "transition": "(+2/0)", "above_the_valence_band_eV": {"HSE06": -0.61, "screened hybrid": -0.24, "r²SCAN+rVV10": -0.97}}]}, "formation_energy_eV_per_formula_unit": {"HSE06": -0.44, "r²SCAN+rVV10": -0.32, "rev-vdW-DF2": -0.46}}, "formation_energy_when_neutral_eV": {"caution": "Some of these results are doubtful; see the notes after them.", "from O₂ gas and α-S": {"HSE06": -3.34, "r²SCAN+rVV10": -3.58, "rev-vdW-DF2": -3.25}, "on the two limits": "They are lower bounds, since a guest's own compounds with the host's elements may form first, which can raise them by several eV.", "Ge-rich, with O from O₂ gas": {"HSE06": -3.79, "r²SCAN+rVV10": -3.9, "rev-vdW-DF2": -3.71}, "S-rich, with O from O₂ gas": {"HSE06": -3.34, "r²SCAN+rVV10": -3.58, "rev-vdW-DF2": -3.25}, "notes_on_the_results": {"caution": ["At the charge 0, r²SCAN+rVV10 has another shape or spin than HSE06, and rev-vdW-DF2 starts from that. At the charge 0 the same atoms were 0.2 eV lower as another defect, in r²SCAN+rVV10, which isn't counted. The defect bends or strains the whole cell, so its energies depend on the cell's size, and a substrate would change them."]}}, "charge_with_the_Fermi_level_at_mid_gap": {"HSE06": "0", "screened hybrid": "0", "r²SCAN+rVV10": "0", "rev-vdW-DF2": "0"}, "charges_stable_within_the_gap": {"HSE06": [0, -2], "screened hybrid": [2, 1, 0, -1, -2]}, "charge_transition_levels": [{"transition": "(+2/+1)", "from_the_vacuum_eV": {"HSE06": -5.67, "screened hybrid": -5.87, "r²SCAN+rVV10": -5.89, "r²SCAN+rVV10 with spin–orbit coupling": -5.9}, "above_the_valence_band_eV": {"HSE06": -0.08, "screened hybrid": 0.28, "r²SCAN+rVV10": -0.56, "r²SCAN+rVV10 with spin–orbit coupling": -0.56}, "below_the_conduction_band_eV": {"HSE06": 2.53, "screened hybrid": 3.18, "r²SCAN+rVV10": 2.54, "r²SCAN+rVV10 with spin–orbit coupling": 2.52}, "notes_on_the_results": {"caution": ["In HSE06 the charge +1 is never the lowest (negative U)."]}}, {"transition": "(+1/0)", "caution": "Some of these results are doubtful; see the notes after them.", "from_the_vacuum_eV": {"HSE06": -5.73, "screened hybrid": -5.78, "r²SCAN+rVV10": -5.71, "r²SCAN+rVV10 with spin–orbit coupling": -5.71}, "above_the_valence_band_eV": {"HSE06": -0.14, "screened hybrid": 0.36, "r²SCAN+rVV10": -0.37, "r²SCAN+rVV10 with spin–orbit coupling": -0.37}, "below_the_conduction_band_eV": {"HSE06": 2.6, "screened hybrid": 3.1, "r²SCAN+rVV10": 2.35, "r²SCAN+rVV10 with spin–orbit coupling": 2.33}, "notes_on_the_results": {"caution": ["At the charge 0, r²SCAN+rVV10 has another shape or spin than HSE06, and rev-vdW-DF2 starts from that. At the charge 0 the same atoms were 0.2 eV lower as another defect, in r²SCAN+rVV10, which isn't counted. In HSE06 the charge +1 is never the lowest (negative U)."]}}, {"transition": "(0/-1)", "caution": "Some of these results are doubtful; see the notes after them.", "from_the_vacuum_eV": {"HSE06": -3.24, "screened hybrid": -3.47, "r²SCAN+rVV10": -3.45, "rev-vdW-DF2": -3.57, "r²SCAN+rVV10 with spin–orbit coupling": -3.46}, "above_the_valence_band_eV": {"HSE06": 2.35, "screened hybrid": 2.67, "r²SCAN+rVV10": 1.88, "rev-vdW-DF2": 1.58, "r²SCAN+rVV10 with spin–orbit coupling": 1.88}, "below_the_conduction_band_eV": {"HSE06": 0.11, "screened hybrid": 0.79, "r²SCAN+rVV10": 0.1, "rev-vdW-DF2": 0.07, "r²SCAN+rVV10 with spin–orbit coupling": 0.08}, "notes_on_the_results": {"caution": ["At the charge 0, r²SCAN+rVV10 has another shape or spin than HSE06, and rev-vdW-DF2 starts from that. At the charge 0 the same atoms were 0.2 eV lower as another defect, in r²SCAN+rVV10, which isn't counted. In HSE06 the charge -1 is never the lowest (negative U)."]}}, {"transition": "(-1/-2)", "caution": "Some of these results are doubtful; see the notes after them.", "from_the_vacuum_eV": {"HSE06": -3.34, "screened hybrid": -3.34, "r²SCAN+rVV10": -3.28, "rev-vdW-DF2": -3.25, "r²SCAN+rVV10 with spin–orbit coupling": -3.28}, "above_the_valence_band_eV": {"HSE06": 2.25, "screened hybrid": 2.8, "r²SCAN+rVV10": 2.05, "rev-vdW-DF2": 1.91, "r²SCAN+rVV10 with spin–orbit coupling": 2.05}, "below_the_conduction_band_eV": {"HSE06": 0.2, "screened hybrid": 0.66, "r²SCAN+rVV10": -0.07, "rev-vdW-DF2": -0.25, "r²SCAN+rVV10 with spin–orbit coupling": -0.1}, "notes_on_the_results": {"caution": ["At the charge -2 the same atoms were 0.4 eV lower as another defect, in HSE06, which isn't counted. In HSE06 the charge -1 is never the lowest (negative U)."]}}, {"transition": "(+2/0)", "caution": "Some of these results are doubtful; see the notes after them.", "from_the_vacuum_eV": {"HSE06": -5.7, "screened hybrid": -5.83, "r²SCAN+rVV10": -5.8, "rev-vdW-DF2": -5.64, "r²SCAN+rVV10 with spin–orbit coupling": -5.8}, "above_the_valence_band_eV": {"HSE06": -0.11, "screened hybrid": 0.32, "r²SCAN+rVV10": -0.46, "rev-vdW-DF2": -0.48, "r²SCAN+rVV10 with spin–orbit coupling": -0.46}, "below_the_conduction_band_eV": {"HSE06": 2.56, "screened hybrid": 3.14, "r²SCAN+rVV10": 2.44, "rev-vdW-DF2": 2.14, "r²SCAN+rVV10 with spin–orbit coupling": 2.42}, "notes_on_the_results": {"caution": ["At the charge 0, r²SCAN+rVV10 has another shape or spin than HSE06, and rev-vdW-DF2 starts from that. At the charge 0 the same atoms were 0.2 eV lower as another defect, in r²SCAN+rVV10, which isn't counted."]}}, {"transition": "(0/-2)", "caution": "Some of these results are doubtful; see the notes after them.", "from_the_vacuum_eV": {"HSE06": -3.29, "screened hybrid": -3.41, "r²SCAN+rVV10": -3.37, "rev-vdW-DF2": -3.41, "r²SCAN+rVV10 with spin–orbit coupling": -3.37}, "above_the_valence_band_eV": {"HSE06": 2.3, "screened hybrid": 2.74, "r²SCAN+rVV10": 1.97, "rev-vdW-DF2": 1.74, "r²SCAN+rVV10 with spin–orbit coupling": 1.97}, "below_the_conduction_band_eV": {"HSE06": 0.15, "screened hybrid": 0.72, "r²SCAN+rVV10": 0.01, "rev-vdW-DF2": -0.09, "r²SCAN+rVV10 with spin–orbit coupling": -0.01}, "notes_on_the_results": {"caution": ["At the charge 0, r²SCAN+rVV10 has another shape or spin than HSE06, and rev-vdW-DF2 starts from that. At the charge 0 the same atoms were 0.2 eV lower as another defect, in r²SCAN+rVV10, which isn't counted. At the charge -2 the same atoms were 0.4 eV lower as another defect, in HSE06, which isn't counted."]}}], "agreement_of_the_methods": "HSE06, r²SCAN+rVV10 and rev-vdW-DF2 agree on the sign of the formation energy from the elements, and span 0.33 eV, or 9% of the largest. HSE06, screened hybrid, r²SCAN+rVV10 and rev-vdW-DF2 agree on its charge at mid-gap. From the vacuum, the 3 functionals' (+2/+1) levels span 0.22 eV, or 9% of HSE06's gap. From the vacuum, the 3 functionals' (+1/0) levels span 0.07 eV, or 3% of HSE06's gap. From the vacuum, the 4 functionals' (0/-1) levels span 0.33 eV, or 13% of HSE06's gap. From the vacuum, the 4 functionals' (-1/-2) levels span 0.09 eV, or 4% of HSE06's gap. From the vacuum, the 4 functionals' (+2/0) levels span 0.19 eV, or 8% of HSE06's gap. From the vacuum, the 4 functionals' (0/-2) levels span 0.12 eV, or 5% of HSE06's gap.", "states": [{"charge": 2, "method": "HSE06", "net_spin_μB": 0, "structure": "One Ge lies 0.86 Å inwards and 0.65 Å sideways from a site of Ge, with 2 O at 1.74 Å and 2 S at 2.24 Å. One Ge lies 0.62 Å outwards and 1.36 Å sideways from a site of Ge, with 1 O at 1.80 Å and 2 S at 2.53 and 2.58 Å. One S lies 0.37 Å outwards and 1.17 Å sideways from a site of S, with 3 Ge at 2.26, 2.51 and 2.57 Å. One O lies 1.04 Å inwards and 0.35 Å sideways from a site of S, with 2 Ge at 1.74 and 1.84 Å. One O lies 0.50 Å outwards and 0.98 Å sideways from a site of Ge, with 2 Ge at 1.74 and 1.80 Å. The sheet bends by 0.6 Å across the cell.", "Bader_charges_e": ["Ge +2.04", "Ge +1.19", "S -0.82", "O -1.30", "O -1.28"], "one_electron_levels_in_the_gap_eV": {"HSE06": ["2.00: empty, 53% on S, 47% on Ge"], "r²SCAN+rVV10 with spin–orbit coupling": ["1.35 (×2): empty"]}, "charge_correction_eV": 2.55, "nearest_atoms": ["Ge 2.40 0.33 0.10", "Ge 0.17 1.82 1.87", "S -3.15 -1.74 1.05", "O 1.27 -0.89 -0.43", "O 1.76 1.03 1.55", "Ge 1.09 -1.64 -2.10", "S -0.75 1.63 -0.48", "S 4.33 -0.73 0.43", "S 2.63 1.85 -1.52", "Ge -4.49 0.44 1.35", "Ge -4.16 -3.61 0.26", "Ge -2.48 -1.37 -1.34", "S 0.94 4.10 0.93", "S 2.80 -3.35 -1.63", "Ge -0.61 -3.63 0.86", "S -0.80 -3.07 -1.45", "S -4.29 1.44 -0.81", "Ge 6.05 0.99 0.91", "S -4.38 -2.91 -1.84", "S -6.37 -0.83 0.70", "Ge 2.74 -3.76 0.75", "S -2.55 -5.13 0.63", "S 4.45 3.90 0.89", "Ge 4.46 -1.68 -1.91", "S -2.63 4.00 1.22", "Ge 0.68 3.32 -1.39", "Ge -2.55 3.13 -1.00"], "next_states_found": [{"higher_by_eV": {"HSE06": 0.24}, "net_spin_μB": 0, "structure": "One Ge lies 0.96 Å inwards and 0.57 Å sideways from a site of Ge, with 2 O at 1.79 and 1.88 Å, 2 S at 2.18 and 2.22 Å and 1 Ge at 2.67 Å. One Ge lies 0.96 Å inwards and 0.57 Å sideways from a site of Ge, with 2 O at 1.79 and 1.88 Å, 2 S at 2.18 and 2.22 Å and 1 Ge at 2.67 Å. One O lies 1.42 Å inwards and 0.17 Å sideways from a site of S, with 3 Ge at 1.88 (×2) and 2.02 Å. One O lies 0.14 Å beyond the sheet's outer plane of atoms, bridging two atoms, with 2 Ge at 1.79 Å. The sheet bends by 0.5 Å across the cell."}, {"higher_by_eV": {"HSE06": 0.77}, "net_spin_μB": 0, "structure": "One Ge lies 0.52 Å beyond the sheet's outer plane of atoms, with 1 O at 1.81 Å and 2 S at 2.52 and 2.59 Å. One O lies 1.07 Å inwards and 0.37 Å sideways from a site of S, with 2 Ge at 1.74 and 1.80 Å. One O lies 0.56 Å beyond the sheet's outer plane of atoms, bridging two atoms, with 2 Ge at 1.73 and 1.81 Å. Around a taken site of S, Ge–Ge has closed from 3.91 to 3.24 Å. A site of Ge is empty, and around it S–S is 3.54 Å, against 3.54 Å in the perfect sheet. Those two sites are 2.42 Å apart. The sheet bends by 0.5 Å across the cell."}]}, {"charge": 1, "method": "HSE06", "net_spin_μB": 1, "structure": "One Ge lies 0.88 Å inwards and 0.66 Å sideways from a site of Ge, with 2 O at 1.73 Å and 2 S at 2.24 Å. One Ge lies 0.54 Å outwards and 1.28 Å sideways from a site of Ge, with 1 O at 1.81 Å and 2 S at 2.50 and 2.61 Å. From it, that site's other neighbours are 1 S at 4.33 Å. One O lies 1.08 Å inwards and 0.38 Å sideways from a site of S, with 2 Ge at 1.73 and 1.84 Å. One O lies 0.47 Å outwards and 0.99 Å sideways from a site of Ge, with 2 Ge at 1.74 and 1.81 Å. The sheet bends by 0.6 Å across the cell.", "largest_moments_μB": ["Ge 0.31", "S 0.23", "S 0.15", "S 0.07", "S 0.06"], "Bader_charges_e": ["Ge +2.04", "Ge +1.18", "O -1.30", "O -1.28"], "one_electron_levels_in_the_gap_eV": {"HSE06": ["1.08: down, empty, 59% on S, 41% on Ge"], "r²SCAN+rVV10 with spin–orbit coupling": ["0.48: empty"]}, "charge_correction_eV": 0.64, "nearest_atoms": ["Ge 1.22 -0.15 0.04", "Ge -1.09 1.29 1.73", "O 0.09 -1.36 -0.50", "O 0.53 0.54 1.48", "Ge -0.12 -2.16 -2.15", "S -1.93 1.19 -0.63", "S 3.15 -1.21 0.40", "S 1.47 1.40 -1.56", "S -0.26 3.62 0.88", "S -4.01 -1.78 0.87", "S 1.61 -3.85 -1.65", "S -2.00 -3.56 -1.46", "Ge -1.85 -4.05 0.86", "Ge 4.92 0.48 0.89", "Ge 1.54 -4.23 0.74", "S 3.27 3.42 0.87", "Ge 3.29 -2.19 -1.92", "Ge -5.57 0.01 1.28", "S -3.81 3.53 1.15", "Ge -0.47 2.88 -1.45", "Ge -3.75 2.70 -1.10"], "next_states_found": [{"higher_by_eV": {"HSE06": 0.01}, "net_spin_μB": 1, "structure": "One Ge lies 0.87 Å inwards and 0.58 Å sideways from a site of Ge, with 2 O at 1.74 Å and 2 S at 2.24 Å. One Ge lies 0.44 Å outwards and 1.25 Å sideways from a site of Ge, with 1 O at 1.81 Å and 2 S at 2.50 and 2.65 Å. From it, that site's other neighbours are 1 S at 3.65 Å. One O lies 1.13 Å inwards and 0.37 Å sideways from a site of S, with 2 Ge at 1.74 and 1.82 Å. One O lies 0.45 Å outwards and 1.06 Å sideways from a site of Ge, with 2 Ge at 1.74 and 1.81 Å. The sheet bends by 0.4 Å across the cell."}]}, {"charge": 0, "method": "HSE06", "net_spin_μB": 0, "structure": "One Ge lies 1.00 Å outwards and 0.90 Å sideways from a site of Ge, with 1 O at 1.81 Å and 2 S at 2.46 Å. One Ge lies 1.47 Å inwards and 0.85 Å sideways from a site of Ge, with 2 O at 1.73 Å and 2 S at 2.24 and 2.26 Å. One O lies 0.18 Å outwards and 0.91 Å sideways from a site of Ge, with 2 Ge at 1.74 and 1.81 Å. One O lies 0.09 Å outwards and 1.07 Å sideways from a site of S, with 2 Ge at 1.73 and 1.83 Å. The sheet bends by 0.6 Å across the cell.", "Bader_charges_e": ["Ge +1.15", "Ge +2.05", "O -1.32", "O -1.28"], "one_electron_levels_in_the_gap_eV": {"HSE06": [], "r²SCAN+rVV10 with spin–orbit coupling": []}, "nearest_atoms": ["Ge -0.68 -2.00 -2.72", "Ge 0.49 0.53 -0.71", "O -0.18 -0.43 -1.98", "O -0.62 0.67 0.62", "Ge -2.23 1.50 0.90", "S 0.91 2.41 -1.86", "S 2.41 -0.42 0.00", "S -2.52 -2.83 -1.31", "S 1.12 -3.29 -1.66", "Ge 2.76 -1.61 -2.13", "S -2.55 2.19 -1.43", "Ge 4.26 1.23 0.64", "S -4.13 -0.34 0.58", "Ge -2.44 -3.38 1.00", "Ge -4.22 -1.15 -1.64", "S 2.72 4.22 0.70", "Ge 1.00 -3.48 0.74", "S -0.80 4.32 0.68"]}, {"charge": -1, "method": "HSE06", "net_spin_μB": 1, "structure": "One Ge lies 0.26 Å inwards and 1.01 Å sideways from a site of Ge, with 2 O at 1.77 and 1.79 Å and 1 S at 2.42 Å. From it, that site's other neighbours are 1 S at 2.79 Å. One O lies 0.77 Å inwards and 0.50 Å sideways from a site of S, with 2 Ge at 1.77 and 1.81 Å. From it, that site's other neighbours are 1 Ge at 3.61 Å. One O lies 0.65 Å beyond the sheet's outer plane of atoms, bridging two atoms, with 2 Ge at 1.79 Å. Those two sites are 2.40 Å apart. The sheet bends by 0.3 Å across the cell.", "largest_moments_μB": ["Ge 0.38", "S 0.18", "S 0.11", "O 0.09"], "Bader_charges_e": ["Ge +1.60", "O -1.31", "O -1.27"], "one_electron_levels_in_the_gap_eV": {"HSE06": ["0.55: up, filled, 46% on Ge, 43% on S, 11% on O", "1.85: down, empty, 51% on Ge, 37% on S, 12% on O"], "r²SCAN+rVV10 with spin–orbit coupling": ["0.52: filled", "1.36: empty"]}, "charge_correction_eV": 0.66, "nearest_atoms": ["Ge 0.73 0.23 1.11", "O -0.09 -1.06 0.21", "O -0.64 0.82 2.09", "Ge -2.33 1.31 1.78", "Ge -0.22 -1.49 -1.54", "S 1.24 1.73 -0.73", "S 3.22 -1.02 0.95", "S 1.55 -3.23 -1.32", "S -2.12 -3.03 -1.15", "Ge 1.44 -3.70 1.00", "S -2.17 1.80 -0.64", "Ge -2.04 -3.68 1.13", "Ge 4.83 0.64 1.41", "S -3.82 -0.75 1.12", "S -0.42 4.19 1.22", "S 3.13 4.03 1.24", "Ge 3.09 3.23 -1.01"], "next_states_found": [{"higher_by_eV": {"HSE06": 0.2}, "net_spin_μB": 1, "structure": "One Ge lies 1.08 Å outwards and 1.07 Å sideways from a site of Ge, with 1 O at 1.80 Å and 2 S at 2.46 Å. One Ge lies 1.58 Å inwards and 0.96 Å sideways from a site of Ge, with 2 O at 1.75 Å and 2 S at 2.19 and 2.30 Å. One O lies 0.32 Å outwards and 0.79 Å sideways from a site of Ge, with 2 Ge at 1.75 and 1.80 Å. One O lies 0.85 Å sideways from a site of S, with 2 Ge at 1.74 and 1.83 Å. Of the host's atoms, these have drawn apart: Ge–S from 2.41 to 2.90 Å. The sheet bends by 0.8 Å across the cell."}, {"higher_by_eV": {"HSE06": 0.58}, "net_spin_μB": 1, "structure": "One Ge lies 1.14 Å inwards and 0.46 Å sideways from a site of Ge, with 1 O at 1.87 Å and 2 S at 2.39 and 2.50 Å. One S lies 1.05 Å outwards and 0.40 Å sideways from a site of S, with 2 Ge at 2.17 and 2.40 Å. From it, that site's other neighbours are 1 Ge at 3.92 Å. One O lies 2.27 Å inwards and 0.92 Å sideways from a site of S, with 2 Ge at 1.76 and 1.87 Å. From it, that site's other neighbours are 1 Ge at 3.63 Å. One O lies 0.18 Å inwards and 0.72 Å sideways from a site of S, with 2 Ge at 1.76 and 1.85 Å. Around a taken site of S, Ge–Ge has closed from 3.91 to 3.25 Å. The sheet bends by 0.6 Å across the cell."}]}, {"charge": -2, "method": "HSE06", "net_spin_μB": 0, "structure": "One Ge lies 1.42 Å inwards and 0.91 Å sideways from a site of Ge, with 2 O at 1.81 and 1.88 Å, 1 S at 2.24 Å and 1 Ge at 2.66 Å. From it, that site's other neighbours are 1 S at 3.30 Å. One Ge lies 1.10 Å sideways from a site of Ge, with 1 O at 1.94 Å and 2 S at 2.38 and 2.47 Å. From it, that site's other neighbours are 1 S at 3.42 Å. One S lies 0.82 Å outwards and 0.97 Å sideways from a site of S, with 2 Ge at 2.24 and 2.30 Å. From it, that site's other neighbours are 1 Ge at 4.14 Å. One O lies 1.07 Å inwards and 0.98 Å sideways from a site of Ge, with 3 Ge at 1.88 and 1.94 (×2) Å. One O lies 0.27 Å outwards and 0.96 Å sideways from a site of S, with 2 Ge at 1.81 Å. From it, that site's other neighbours are 1 Ge at 2.57 Å. The sheet bends by 0.5 Å across the cell.", "Bader_charges_e": ["Ge +1.38", "Ge +1.08", "S -0.90", "O -1.32", "O -1.32"], "one_electron_levels_in_the_gap_eV": {"HSE06": ["0.11: filled, 53% on S, 45% on Ge", "0.14: filled, 54% on S, 44% on Ge"], "r²SCAN+rVV10 with spin–orbit coupling": ["0.10 (×2): filled", "0.14 (×2): filled"]}, "charge_correction_eV": 2.6, "nearest_atoms": ["Ge -0.90 -0.36 0.07", "Ge 2.24 0.03 -1.48", "S -1.96 -0.38 -1.90", "O 0.72 0.49 -0.37", "O -1.18 1.07 1.13", "Ge 1.19 1.98 0.77", "Ge -2.31 2.47 1.28", "S 3.31 0.76 0.62", "Ge -4.05 0.55 -1.70", "S 1.52 -2.22 -1.18", "Ge -1.66 -2.25 1.79", "S 5.14 -1.77 -1.26", "S -4.11 1.04 0.66", "S 1.45 3.32 -1.33", "S -3.54 -3.43 0.85", "Ge 1.64 -2.28 1.12", "S -2.12 3.34 -1.07", "S 4.98 3.30 -1.36", "Ge 4.99 2.38 0.88", "Ge 6.77 -0.20 -1.69", "S -5.52 -1.44 -1.28", "Ge -0.29 -4.44 -1.07", "Ge -3.60 -4.51 -1.30"], "next_states_found": [{"higher_by_eV": {"HSE06": 0.04}, "net_spin_μB": 0, "structure": "One Ge lies 1.47 Å inwards and 0.57 Å sideways from a site of Ge, with 2 O at 1.77 and 1.92 Å, 1 S at 2.38 Å and 2 Ge at 2.65 and 2.82 Å. From it, that site's other neighbours are 1 S at 3.10 Å. One Ge lies 0.15 Å inwards and 0.98 Å sideways from a site of Ge, with 2 O at 1.83 and 2.03 Å, 1 S at 2.64 Å and 1 Ge at 2.82 Å. From it, that site's other neighbours are 1 S at 3.23 Å. One O lies 1.30 Å inwards and 0.20 Å sideways from a site of S, with 3 Ge at 1.87, 1.92 and 2.03 Å. One O lies 0.85 Å sideways from a site of Ge, with 2 Ge at 1.77 and 1.83 Å. The sheet bends by 0.5 Å across the cell."}]}], "lowest_neutral_shapes_of_the_search": [{"method": "r²SCAN+rVV10, roughly, in the small cell", "above_the_lowest_eV": 0.0, "net_spin_μB": 0, "structure": "One Ge lies 0.81 Å inwards and 0.83 Å sideways from a site of Ge, with 2 O at 1.74 Å and 2 S at 2.26 Å. One O lies 1.11 Å inwards and 0.40 Å sideways from a site of S, with 2 Ge at 1.74 and 1.83 Å. From it, that site's other neighbours are 1 Ge at 3.44 Å. One O lies 0.45 Å beyond the sheet's outer plane of atoms, bridging two atoms, with 2 Ge at 1.74 and 1.83 Å. Those two sites are 2.41 Å apart. The sheet bends by 0.2 Å across the cell."}, {"method": "r²SCAN+rVV10, roughly, in the small cell", "above_the_lowest_eV": 0.23, "net_spin_μB": 0, "structure": "One Ge lies 0.33 Å outwards and 0.96 Å sideways from a site of Ge, with 2 O at 1.88 and 2.11 Å, 1 S at 2.57 Å and 1 Ge at 2.77 Å. From it, that site's other neighbours are 1 S at 3.16 Å. One O lies 0.62 Å inwards and 0.25 Å sideways from a site of S, with 3 Ge at 1.83, 1.95 and 2.11 Å. One O lies 0.65 Å beyond the sheet's outer plane of atoms, bridging two atoms, with 2 Ge at 1.73 and 1.88 Å. Around a taken site of S, Ge–Ge has closed from 3.90 to 3.24 Å. Those two sites are 2.40 Å apart. The sheet bends by 0.2 Å across the cell."}, {"method": "r²SCAN+rVV10, roughly, in the small cell", "above_the_lowest_eV": 0.44, "net_spin_μB": 0, "structure": "One Ge lies 1.13 Å inwards and 0.42 Å sideways from a site of Ge, with 1 O at 1.91 Å and 2 S at 2.36 and 2.50 Å. One O lies 2.25 Å inwards and 0.84 Å sideways from a site of S, with 2 Ge at 1.74 and 1.91 Å. From it, that site's other neighbours are 1 Ge at 3.55 Å. One O lies 0.58 Å sideways from a site of S, with 2 Ge at 1.76 and 1.88 Å. Around a taken site of S, Ge–Ge has closed from 3.90 to 3.24 Å. Those two sites are 2.40 Å apart. The sheet bends by 0.3 Å across the cell."}], "the_same_neutral_atoms_as_another_defect": {"lower_by_eV": {"HSE06": 0.04, "r²SCAN+rVV10": 0.17}, "method": "HSE06", "net_spin_μB": 0, "structure": "One Ge lies 1.11 Å outwards and 1.25 Å sideways from a site of S, with 2 O at 1.83 and 1.99 Å and 1 S at 2.53 Å. From it, that site's other neighbours are 2 Ge at 3.20 and 3.57 Å. One O lies 0.82 Å beyond the sheet's outer plane of atoms, bridging two atoms, with 2 Ge at 1.73 and 1.83 Å. One O lies 0.36 Å inwards and 0.09 Å sideways from a site of S, with 3 Ge at 1.90 and 1.99 (×2) Å. A site of Ge is empty, and around it S–S is 3.71 Å, against 3.54 Å in the perfect sheet. Around a taken site of S, Ge–Ge has closed from 3.91 to 3.32 Å. Those two sites are 2.41 Å apart. The sheet bends by 0.2 Å across the cell."}, "run_times": ["r²SCAN+rVV10 single point in our DFT code (48 atoms): 17 s on 4 vCPUs (AMD EPYC).", "r²SCAN+rVV10 rough relaxations of the search, up to eight in turn, in our DFT code, 16 runs (49 atoms): 84 to 1,173 s each on 4 vCPUs (AMD EPYC 9755).", "relaxations with a learned potential, and not DFT (49 atoms): 7 s on one shared H100.", "r²SCAN+rVV10 single point in our DFT code, 7 runs (100 to 101 atoms): 40 to 158 s each on 16 vCPUs (AMD EPYC, AMD EPYC 9755, Intel Xeon, Intel Xeon 6975P-C).", "r²SCAN+rVV10 relaxation in our DFT code, 15 runs (101 atoms): 119 to 370 s each on 16 vCPUs (AMD EPYC 9755, Intel Xeon 6975P-C).", "HSE06 single point in our DFT code (100 atoms): 12 s on one H200.", "HSE06 relaxation in our DFT code, 19 runs (101 atoms): 17 to 52 s each on one H100.", "r²SCAN+rVV10 search for a lower electronic state in our DFT code, 9 runs (101 atoms): 181 to 367 s each on 16 vCPUs (AMD EPYC 9755, Intel Xeon 6975P-C).", "HSE06 search for a lower electronic state in our DFT code, 8 runs (101 atoms): 33 to 50 s each on one H100.", "screened hybrid single point in our DFT code (100 atoms): 31 s on one H200.", "screened hybrid single point with a search for a lower electronic state in our DFT code, 5 runs (101 atoms): 42 to 119 s each on one H100.", "rev-vdW-DF2 single point in our DFT code (100 atoms): 22 s on 16 vCPUs (AMD EPYC).", "rev-vdW-DF2 relaxation with a search for a lower electronic state in our DFT code, 5 runs (101 atoms): 221 to 519 s each on 16 vCPUs (AMD EPYC 9755, Intel Xeon 6975P-C, Intel Xeon Platinum 8488C).", "r²SCAN+rVV10 spin–orbit single point in our DFT code (100 atoms): 10 s on one H200.", "r²SCAN+rVV10 spin–orbit single point with a search for a lower electronic state in our DFT code, 5 runs (101 atoms): 12 to 37 s each on one H100."]}